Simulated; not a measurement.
{"formula": "Sr2CuZn6Al", "space_group": "R-3m", "property": "relaxed structure and formation energy", "method": {"name": "r²SCAN", "program": "dft", "known_error": "On alloys and other crystals with few anions or none in our tests, it missed measured formation enthalpies by 0.05 eV per atom and volumes by 1.5% on average. Its competing phases and elements may have used any of our builds. Put on one zero, their energies agreed within 0.13 meV per atom in nine of ten, but about one magnetic run in fifty ended in another state."}, "notes": ["A learned potential took the relaxation's first steps, and DFT finished it. No distortion of lower symmetry was looked for, except any that an order of spins or orbitals brings, so the crystal may be unstable against one.", "The hull is built from a list of measured and predicted phases of these elements, in the same method. Most of those were relaxed by a learned potential and then loosely by DFT, which in a few left the potential's cell as it was.", "In our tests the cohesive energies of 22 transition metals missed by 0.4 eV per atom on average, and a compound carries its elements' errors in proportion.", "The states at the Fermi level are averaged over about 0.1 eV.", "The formation energy is relative to fcc Sr (ferromagnetic in r²SCAN, unlike the real metal; the moments lower that metal by about 8 meV per Sr atom), fcc Cu, hcp Zn and fcc Al.", "Our list of phases has no other structure of this formula, so none was compared."], "values": {"formation_energy_eV_per_atom": -0.198, "energy_above_hull_meV_per_atom": 78, "cohesive_energy_eV_per_atom": 2.19, "band_gap_eV": 0.0, "states_at_fermi_level_per_eV_per_atom": 0.47, "unenhanced_sommerfeld_coefficient_mJ_per_K2_per_mol_of_atoms": 1.1, "density_g_per_cm3": 5.32, "volume_Å3_per_atom": 20.54, "magnetic_order": "none", "dimensions_of_bonding": 3, "is_polar": false, "nearest_neighbours_Å": {"Cu–Zn": 2.35, "Zn–Al": 2.58, "Sr–Zn": 3.31}, "neighbours": {"Sr": "12 Zn (3 at 3.31, 3 at 3.51 and 6 at 3.59 Å), 1 Cu at 3.42 Å, 3 Al at 3.79 Å and 3 Sr at 3.93 Å", "Cu": "6 Zn at 2.35 Å and 2 Sr at 3.42 Å", "Zn": "1 Cu at 2.35 Å, 1 Al at 2.58 Å, 4 Zn (2 at 2.60 and 2 at 2.67 Å) and 4 Sr (1 at 3.31, 1 at 3.51 and 2 at 3.59 Å)", "Al": "6 Zn at 2.58 Å and 6 Sr at 3.79 Å [icosahedron]"}, "lowest_mixture_of_other_formulas": [{"formula": "SrZn5", "space_group": "Pnma", "share_of_atoms": 0.457, "formation_energy_eV_per_atom": -0.26, "structure_is_from": "the Materials Project"}, {"formula": "SrZn2", "space_group": "Imma", "share_of_atoms": 0.307, "formation_energy_eV_per_atom": -0.246, "structure_is_from": "the Materials Project"}, {"formula": "SrCu7Al6", "space_group": "Cmcm", "share_of_atoms": 0.2, "formation_energy_eV_per_atom": -0.351, "structure_is_by_analogy": true}, {"formula": "SrZn2Al2", "space_group": "I4/mmm", "share_of_atoms": 0.036, "formation_energy_eV_per_atom": -0.329, "structure_is_by_analogy": true}], "energy_above_that_mixture_meV_per_atom": 78}, "structure": {"cell": {"a": 6.48, "c": 16.946}, "sites": [["Sr", "6c", 0, 0, 0.2017], ["Cu", "3a", 0, 0, 0], ["Zn", "18h", 0.1336, 0.8664, 0.6241], ["Al", "3b", 0, 0, 0.5]], "relaxed_in": "r²SCAN", "before_relaxation": {"source": "a calculated one from the Alexandria database", "space_group": "R-3m", "cell": {"a": 6.544, "c": 17.314}, "sites": [["Sr", "6c", 0, 0, 0.2044], ["Cu", "3a", 0, 0, 0], ["Zn", "18h", 0.1351, 0.8649, 0.6209], ["Al", "3b", 0, 0, 0.5]]}}, "notes_on_the_results": {"notes": ["No lower state came from starting with parallel spins."]}, "run_times": {"relaxation_and_ground_state": ["The learned potential PET-MAD, first guess at the structure, which DFT may not use (10 atoms): 11 s on 4 vCPUs (AMD EPYC).", "r²SCAN single point, 5 runs (10 atoms): from 13 s (196 k-points, light settings) to 26 s (448 k-points) on 4 vCPUs (Intel Xeon), summing to 95 s.", "r²SCAN relaxation (10 atoms, 6×6×6 k-mesh, 5 steps): 6 s on 16 vCPUs (AMD EPYC).", "r²SCAN single point with band energies (10 atoms, 6×6×6 k-mesh, bands at 116 k-points): 8 s on 16 vCPUs (AMD EPYC).", "Together these used 11 vCPU-minutes."]}}